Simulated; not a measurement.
{"formula": "CuBSe2", "space_group": "I-42d", "property": "elastic stiffness", "method": {"name": "r²SCAN, from the stresses under strains of about 1% with the atoms relaxed, at 0 K", "program": "dft", "known_error": "In our tests of r²SCAN on semiconductors and insulators without moments, the bulk modulus was typically 6% from the measured one (167 crystals), and the shear modulus 4%, mostly too high (57)."}, "notes": ["The constants are the independent ones, in Voigt's notation, with x along a and y in the plane of a and b.", "The first three moduli are a polycrystal's, as Hill's means of Reuss's and Voigt's bounds, and they give the sound speeds and the Debye temperature. The hydrostatic bulk modulus is a single crystal's, in the limit of zero pressure. The minimum conductivity is Cahill's estimate of what vibrations alone would carry in the same solid fully disordered, at high temperature, and isn't the crystal's.", "An elastically stable crystal can still have unstable vibrations.", "The remaining notes are on the crystal's structure and ground state.", "r²SCAN puts Cu's and Ag's filled d levels too high, so such a compound's gap is typically 0.6 to 1.1 eV too narrow, and can close."], "values": {"bulk_modulus_GPa": 97.7, "shear_modulus_GPa": 54.3, "young_modulus_GPa": 137, "poisson_ratio": 0.27, "elastically_stable": true, "elastic_constants_GPa": {"C11": 151, "C12": 69.7, "C13": 74.8, "C33": 139, "C44": 69.1, "C66": 73.8}, "density_g_per_cm3": 5.71, "hydrostatic_bulk_modulus_GPa": 97.7, "bulk_modulus_bounds_GPa": [97.7, 97.7], "shear_modulus_bounds_GPa": [51.4, 57.2], "universal_anisotropy_index": 0.56, "bulk_over_shear_modulus": 1.8, "young_moduli_along_x_y_z_GPa": [103, 103, 88.5], "linear_compressibilities_along_x_y_z_per_TPa": [3.31, 3.31, 3.63], "longitudinal_sound_speed_km_per_s": 5.46, "transverse_sound_speed_km_per_s": 3.08, "mean_sound_speed_km_per_s": 3.43, "debye_temperature_K": 398, "minimum_lattice_thermal_conductivity_W_per_m_K": 0.98}, "structure": {"cell": {"a": 5.287, "c": 9.67}, "sites": [["Cu", "4a", 0, 0, 0], ["B", "4b", 0, 0, 0.5], ["Se", "8d", 0.2964, 0.25, 0.125]], "relaxed_in": "r²SCAN", "starting_structure": "a calculated one from the Materials Project"}, "ground_state": {"method": "r²SCAN", "program": "dft", "energy_above_hull_meV_per_atom": 42, "magnetic_order": "none"}, "run_times": {"this_property": ["r²SCAN relaxation in a fixed cell for the elastic constants, 5 runs (8 atoms, 128 k-points): from 8 s (1 step) to 95 s (6 steps) on 4 vCPUs (AMD EPYC), summing to 5.1 min."]}}